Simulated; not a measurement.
{"formula": "Ca3Pd2Ag7", "space_group": "R-3m", "property": "relaxed structure and formation energy", "method": {"name": "r²SCAN", "program": "dft", "known_error": "On alloys and other crystals with few anions or none in our tests, it missed measured formation enthalpies by 0.05 eV per atom and volumes by 1.5% on average. Its competing phases and elements may have used any of our builds. Put on one zero, their energies agreed within 0.13 meV per atom in nine of ten, but about one magnetic run in fifty ended in another state."}, "notes": ["A learned potential took the relaxation's first steps, and DFT finished it. No distortion of lower symmetry was looked for, except any that an order of spins or orbitals brings, so the crystal may be unstable against one.", "The hull is built from a list of measured and predicted phases of these elements, in the same method. Most of those were relaxed by a learned potential and then loosely by DFT, which in a few left the potential's cell as it was.", "In our tests the cohesive energies of 22 transition metals missed by 0.4 eV per atom on average, and a compound carries its elements' errors in proportion.", "The states at the Fermi level are averaged over about 0.1 eV.", "A label such as Ca1 counts that element's sites, in the structure's order.", "The formation energy is relative to fcc Ca, fcc Pd (ferromagnetic in r²SCAN, unlike the real metal; the moments lower that metal by about 10 meV per Pd atom) and fcc Ag.", "Our list of phases has no other structure of this formula, so none was compared."], "values": {"formation_energy_eV_per_atom": -0.29, "energy_above_hull_meV_per_atom": 53, "cohesive_energy_eV_per_atom": 3.17, "band_gap_eV": 0.0, "states_at_fermi_level_per_eV_per_atom": 0.42, "unenhanced_sommerfeld_coefficient_mJ_per_K2_per_mol_of_atoms": 0.99, "density_g_per_cm3": 7.33, "volume_Å3_per_atom": 20.53, "magnetic_order": "none", "dimensions_of_bonding": 3, "is_polar": false, "nearest_neighbours_Å": {"Ag–Ag": 2.76, "Pd–Ag": 2.77, "Ca–Ag": 3.21, "Ca–Pd": 3.21}, "neighbours": {"Ca1": "6 Pd at 3.21 Å, 12 Ag at 3.59 Å and 2 Ca at 3.87 Å", "Ca2": "12 Ag (6 at 3.21, 3 at 3.29 and 3 at 3.45 Å) and 4 Ca (3 at 3.53 and 1 at 3.87 Å)", "Pd": "6 Ag (3 at 2.77 and 3 at 2.79 Å), 3 Ca at 3.21 Å and 3 Pd at 3.21 Å", "Ag1": "6 Ag at 2.83 Å and 6 Ca at 3.29 Å [icosahedron]", "Ag2": "5 Ag (2 at 2.76, 2 at 2.80 and 1 at 2.83 Å), 2 Pd at 2.77 and 2.79 Å and 5 Ca (2 at 3.21, 1 at 3.45 and 2 at 3.59 Å) [icosahedron]"}, "lowest_mixture_of_other_formulas": [{"formula": "Ca2Ag7", "space_group": "Cmcm", "share_of_atoms": 0.75, "formation_energy_eV_per_atom": -0.218, "structure_is_from": "the Materials Project"}, {"formula": "CaPd2", "space_group": "Fd-3m", "share_of_atoms": 0.25, "formation_energy_eV_per_atom": -0.716, "structure_is_from": "the Materials Project"}], "energy_above_that_mixture_meV_per_atom": 53}, "structure": {"cell": {"a": 5.564, "c": 27.572}, "sites": [["Ca", "3a", 0, 0, 0], ["Ca", "6c", 0, 0, 0.1402], ["Pd", "6c", 0, 0, 0.3331], ["Ag", "3b", 0, 0, 0.5], ["Ag", "18h", 0.1655, 0.8345, 0.251]], "relaxed_in": "r²SCAN", "before_relaxation": {"source": "a calculated one from the Alexandria database", "space_group": "R-3m", "cell": {"a": 5.587, "c": 28.157}, "sites": [["Ca", "3a", 0, 0, 0], ["Ca", "6c", 0, 0, 0.14], ["Pd", "6c", 0, 0, 0.3332], ["Ag", "3b", 0, 0, 0.5], ["Ag", "18h", 0.1656, 0.8344, 0.251]]}}, "notes_on_the_results": {"notes": ["No lower state came from starting with parallel spins."]}, "run_times": {"relaxation_and_ground_state": ["The learned potential PET-MAD, first guess at the structure, which DFT may not use (12 atoms): 12 s on 4 vCPUs (Intel Xeon).", "r²SCAN single point, 5 runs (12 atoms): from 19 s (196 k-points, light settings) to 51 s (196 k-points, spin-polarised, light settings) on 4 vCPUs (Intel Xeon), summing to 2.4 min.", "r²SCAN relaxation, 2 runs (12 atoms, 5 steps): 11 s (392 k-points) and 13 s (196 k-points) on 16 vCPUs (AMD EPYC).", "r²SCAN single point with band energies (12 atoms, 196 k-points, bands at 98 k-points): 9 s on 16 vCPUs (AMD EPYC).", "Together these used 19 vCPU-minutes."]}}